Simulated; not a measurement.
{"material": "amorphous C₅₉H₂₀Si₁₁O₁₀ at 2.711 g/cm³", "family": "covalent amorphous films", "design": {"base": "C", "second": "H", "second_percent": 20, "third": "O", "third_percent": 10, "fourth": "Si", "fourth_percent": 11, "packing": 99}, "nominal_atomic_percent": {"C": 59.0, "H": 20.0, "O": 10.0, "Si": 11.0}, "method": "One cell of this glass, which learned potentials quenched from the melt and DFT then relaxed. One cell's values scatter about the glass's. Springs hindered gas molecules from forming while it was hot, and where there is Si they also hinder any O from bonding to C or H. The density is an input. So fast a quench leaves far more dangling bonds than a real film has, and the composition may really crystallise or unmix. VASP then calculated the cells in r²SCAN+rVV10 at one k-point, without spin. A learned potential proposes how the ions follow a strain or a field, and directions in which it slides are pinned. That can leave one cell's modulus a fifth too high. The moduli are Voigt's averages, an upper bound. Neighbours are counted within 0.4 Å of the sum of their covalent radii but not across four-membered rings, and their means are over the atoms other than hydrogen. The mean bond length averages each kind of bond's median, and leaves out bonds to hydrogen. The formation energy is from the elements' crystals and molecules, with no correction. The electrons' responses are plain r²SCAN's. The spectrum is of independent electrons on a finer mesh, with the empty bands raised by HSE06's shift. The index is at 633 nm, from ε∞ in a finite field, with that spectrum's dispersion.", "check_against_measurements": {"summary": "Against measurements on deposited films, at their measured densities, this method's mean error, and its root-mean-square error in a change, were: Young's modulus 15% high and 31% (9 cases, and 4 with no value); index 31% high and 76% (10 cases, and 7 with no value); dielectric constant κ 4% low and 23% (13 cases, and 1 with no value). Over amorphous materials of all sorts, they were 1% high and 2% for 50 bond lengths, and 1% high and 13% for 53 coordination numbers. The index did no better than predicting no change. No formation energy or thermal conductivity was compared.", "properties": {"Young's modulus": {"bar": "missed, with an error in a change of 31%, against a bar of 22% and 143% for predicting no change", "least_change_taken_as_resolved": "37%"}, "dielectric constant κ": {"bar": "missed, with an error in a change of 23%, against a bar of 15% and 40% for predicting no change", "least_change_taken_as_resolved": "27%"}, "mean bond length": {"bar": "missed, with an error in a change of 2.7% among films, against a bar of 2% and 22% for predicting no change", "least_change_taken_as_resolved": "4%"}, "mean coordination number": {"bar": "missed, with an error in a change of 13% (15% among films), against a bar of 10% and 69% for predicting no change", "least_change_taken_as_resolved": "17%"}}, "failed": {"refractive index": "an error in a change of 76%, against a bar of 3.5% and 18% for predicting no change"}}, "atoms_in_the_cell": {"C": 70, "H": 24, "O": 12, "Si": 13}, "density_g_per_cm3": 2.711, "youngs_modulus_gpa": 283.892, "mean_coordination": 3.368, "mean_bond_length_angstrom": 1.579, "formation_energy_ev_per_atom": -0.138, "pressure_gpa": 12.929, "bulk_modulus_gpa": 193.791, "shear_modulus_gpa": 113.028, "hse06_gap_between_levels_at_gamma_ev": 0.633, "failures": ["It gave no response to a field. Its ε∞ was very uneven or far too large, as a level in the gap can make it, and is left out."], "structure_from_the_learned_potential": {"cubic_cell_side_angstrom": 9.55, "positions_angstrom": {"C": [[5.007, 9.376, 0.615], [7.833, 2.791, 8.564], [5.387, 4.687, 0.294], [8.361, 1.849, 1.135], [5.985, 7.126, 8.67], [4.73, 3.181, 2.13], [5.327, 8.245, 7.973], [5.756, 8.357, 1.257], [4.4, 4.063, 4.389], [7.789, 3.207, 1.307], [6.23, 1.229, 5.514], [0.062, 2.295, 7.032], [5.932, 8.298, 2.593], [3.832, 3.886, 5.653], [5.443, 9.271, 3.564], [7.711, 0.804, 1.981], [7.863, 2.642, 3.657], [6.679, 7.558, 0.406], [7.303, 1.753, 6.428], [4.474, 0.605, 2.907], [7.388, 1.287, 3.324], [1.173, 0.191, 5.627], [3.718, 8.671, 6.206], [7.668, 3.653, 2.596], [3.966, 4.879, 6.69], [8.44, 9.004, 1.729], [7.223, 6.216, 0.956], [6.83, 2.492, 7.536], [3.176, 0.174, 6.944], [8.301, 8.008, 2.9], [3.366, 1.823, 8.574], [4.807, 9.327, 8.755], [7.796, 0.207, 8.947], [0.661, 7.496, 5.002], [8.71, 1.51, 6.289], [7.913, 8.557, 0.308], [5.006, 5.283, 3.993], [8.047, 6.204, 7.374], [6.754, 5.884, 8.162], [2.309, 2.58, 8.07], [1.918, 0.766, 6.589], [6.522, 0.683, 4.15], [3.549, 7.079, 4.426], [3.775, 1.633, 3.707], [6.781, 6.014, 2.368], [8.084, 1.471, 9.293], [2.269, 4.012, 8.545], [3.782, 0.574, 8.12], [1.408, 1.936, 7.222], [7.613, 5.025, 3.079], [6.861, 5.103, 9.501], [5.526, 7.013, 5.85], [4.867, 8.003, 6.673], [4.442, 2.164, 1.155], [9.003, 3.42, 7.764], [4.765, 6.501, 4.748], [4.481, 0.784, 1.547], [5.576, 3.159, 7.634], [9.34, 0.563, 5.322], [4.762, 3.743, 8.822], [3.626, 4.676, 8.138], [4.199, 2.552, 9.459], [7.501, 3.776, 0.09], [1.685, 8.629, 4.822], [3.045, 8.164, 5.106], [4.376, 2.975, 3.453], [5.153, 4.395, 1.681], [6.925, 7.344, 3.044], [9.456, 6.328, 7.884], [5.337, 5.521, 2.571]], "H": [[6.78, 7.127, 4.096], [9.026, 7.209, 2.741], [0.764, 6.815, 4.166], [5.03, 8.777, 4.422], [4.712, 6.355, 2.233], [5.667, 0.488, 6.079], [3.339, 2.953, 5.875], [4.845, 2.686, 6.997], [3.734, 1.363, 4.762], [6.746, 0.703, 1.491], [2.462, 3.875, 0.06], [3.649, 5.852, 6.378], [8.306, 6.278, 0.983], [7.215, 5.005, 4.092], [8.612, 5.434, 3.165], [7.506, 9.531, 7.933], [5.535, 2.062, 5.383], [8.643, 7.893, 9.394], [2.957, 6.612, 3.659], [9.358, 1.052, 4.339], [7.353, 2.992, 4.544], [9.438, 1.945, 1.311], [1.66, 8.907, 3.781], [8.921, 2.62, 3.908]], "O": [[8.968, 4.419, 5.184], [1.593, 7.905, 2.112], [2.628, 5.483, 1.617], [1.65, 5.118, 5.925], [3.632, 7.286, 0.417], [1.877, 3.007, 1.888], [0.311, 4.779, 0.73], [1.237, 0.78, 2.498], [0.961, 5.009, 3.342], [2.126, 7.321, 7.524], [1.43, 2.763, 4.448], [1.059, 9.114, 9.407]], "Si": [[2.19, 6.906, 0.996], [1.103, 6.562, 6.483], [0.728, 9.172, 1.487], [2.061, 2.002, 3.143], [0.936, 4.268, 4.767], [7.328, 7.309, 6.096], [1.043, 7.529, 8.776], [1.383, 4.514, 1.887], [8.048, 4.529, 6.481], [8.644, 8.46, 4.717], [4.426, 6.137, 9.151], [5.851, 4.887, 6.734], [0.512, 4.666, 8.631]]}}, "structure_relaxed_by_dft": {"cubic_cell_side_angstrom": 9.55, "positions_angstrom": {"C": [[5.062, 9.363, 0.519], [7.851, 2.817, 8.543], [5.401, 4.662, 0.276], [8.372, 1.873, 1.142], [5.942, 7.07, 8.629], [4.788, 3.136, 2.104], [5.578, 8.276, 7.793], [5.778, 8.335, 1.212], [4.315, 4.043, 4.311], [7.787, 3.228, 1.287], [6.198, 1.259, 5.485], [0.064, 2.316, 7.051], [5.931, 8.27, 2.548], [3.44, 3.908, 5.501], [5.428, 9.235, 3.523], [7.699, 0.834, 1.983], [7.745, 2.678, 3.666], [6.68, 7.535, 0.356], [7.295, 1.746, 6.42], [4.465, 0.567, 2.834], [7.344, 1.308, 3.325], [1.147, 0.176, 5.646], [3.67, 8.609, 6.176], [7.624, 3.675, 2.58], [3.924, 4.838, 6.626], [8.404, 9.011, 1.744], [7.245, 6.215, 0.919], [6.835, 2.504, 7.517], [3.17, 0.144, 6.942], [8.28, 8.04, 2.929], [3.392, 1.809, 8.547], [4.951, 9.362, 8.664], [7.84, 0.236, 8.953], [0.503, 7.49, 5.095], [8.699, 1.525, 6.311], [7.908, 8.569, 0.301], [4.97, 5.218, 3.962], [8.038, 6.258, 7.376], [6.738, 5.839, 8.118], [2.312, 2.564, 8.097], [1.907, 0.738, 6.612], [6.51, 0.629, 4.151], [3.484, 7.048, 4.363], [3.78, 1.589, 3.659], [6.842, 6.012, 2.359], [8.119, 1.503, 9.292], [2.297, 3.999, 8.595], [3.85, 0.562, 8.063], [1.395, 1.925, 7.246], [7.725, 5.053, 3.062], [6.873, 5.098, 9.469], [5.462, 6.978, 5.775], [4.829, 7.958, 6.578], [4.474, 2.144, 1.112], [9.018, 3.463, 7.779], [4.703, 6.474, 4.686], [4.481, 0.755, 1.473], [5.574, 3.137, 7.582], [9.313, 0.568, 5.372], [4.789, 3.733, 8.778], [3.64, 4.65, 8.109], [4.25, 2.54, 9.405], [7.525, 3.794, 0.071], [1.59, 8.575, 4.85], [2.968, 8.105, 5.089], [4.389, 2.938, 3.41], [5.23, 4.363, 1.659], [6.93, 7.331, 3.045], [9.39, 6.393, 8.061], [5.403, 5.487, 2.557]], "H": [[6.738, 7.111, 4.088], [9.039, 7.265, 2.819], [0.572, 6.715, 4.333], [4.986, 8.736, 4.368], [4.77, 6.324, 2.23], [5.528, 0.615, 6.054], [3.432, 2.861, 5.823], [4.84, 2.662, 6.943], [3.776, 1.311, 4.714], [6.728, 0.748, 1.498], [2.536, 3.856, 0.095], [3.605, 5.835, 6.392], [8.332, 6.281, 0.923], [7.444, 5.082, 4.113], [8.763, 5.386, 3.008], [7.553, 0.025, 7.937], [5.596, 2.156, 5.263], [8.653, 7.909, 9.405], [2.877, 6.567, 3.617], [9.352, 1.065, 4.389], [7.178, 3.057, 4.513], [9.444, 1.97, 1.352], [1.538, 8.83, 3.806], [8.791, 2.739, 3.994]], "O": [[9.239, 4.321, 5.198], [1.56, 7.862, 2.142], [2.712, 5.465, 1.592], [1.539, 5.224, 6.273], [3.641, 7.305, 0.38], [1.924, 2.967, 1.905], [0.383, 4.788, 0.874], [1.186, 0.734, 2.55], [1.311, 4.986, 3.529], [2.045, 7.488, 7.574], [1.301, 2.617, 4.403], [1.072, 9.149, 9.482]], "Si": [[2.227, 6.895, 1.026], [0.973, 6.659, 6.63], [0.699, 9.154, 1.539], [2.046, 1.941, 3.157], [1.415, 4.184, 4.993], [7.131, 7.637, 6.433], [1.024, 7.586, 8.859], [1.496, 4.498, 2.019], [8.206, 4.598, 6.39], [8.505, 8.533, 4.772], [4.417, 6.115, 9.134], [5.882, 4.861, 6.634], [0.526, 4.695, 8.738]]}}, "run_times": ["melt and quenches on learned NEPs in LAMMPS, and an anneal on PET-MAD-S 1.6, 6 runs (113 to 120 atoms): 6,832 to 7,355 s each on 4 vCPUs (AMD EPYC).", "r²SCAN+rVV10 relaxation in VASP, 5 runs (113 to 120 atoms): 402 to 1,610 s each on 16 vCPUs (AMD EPYC).", "r²SCAN response to a field in VASP, 3 runs (113 to 119 atoms): 626 to 1,505 s each on 16 vCPUs (AMD EPYC, Intel Xeon).", "r²SCAN+rVV10 force constants in VASP, 3 runs (113 to 119 atoms): 425 to 790 s each on 16 vCPUs (AMD EPYC).", "r²SCAN+rVV10 elastic constants in VASP, 5 runs (113 to 120 atoms): 440 to 927 s each on 16 vCPUs (AMD EPYC, Intel Xeon).", "HSE06 levels in VASP, 3 runs (113 to 119 atoms): 79 to 106 s each on 16 vCPUs (AMD EPYC).", "r²SCAN optical spectrum in VASP, 3 runs (113 to 119 atoms): 290 to 328 s each on 16 vCPUs (AMD EPYC)."]}